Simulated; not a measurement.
{"formula": "V2PtN", "space_group": "R-3m", "property": "magnetic ground state among collinear orders", "method": {"name": "r²SCAN", "program": "dft", "known_error": "On metals of V to Ni other than oxides and halides in our tests, it told rightly whether a magnet has a net moment or is an antiferromagnet in 82 of 96, made strong magnets' net moments 14% too large on average, and gave moments to 13 of 22 that have no magnetic order. Its competing phases and elements may have used any of our builds. Put on one zero, their energies agreed within 0.13 meV per atom in nine of ten, but about one magnetic run in fifty ended in another state."}, "notes": ["The moments are spins alone, and a site's is that within a sphere whose radius is about 0.4 of its atom's shortest bond.", "The values with spin–orbit coupling rest on a further run, with no atom moved and the spins started along c. All the others leave it out.", "Plain r²SCAN's moments in the antiferromagnetic metals that we tested were about right where the measured ones are large, but 1 to 2 μB too high where those are about 2 μB or less. Plain r²SCAN also gives moments, small or large, to many metals that have no magnetic order."], "caution": "Some of these results are doubtful; see the notes after them.", "values": {"magnetic_order": "antiferromagnetic", "kind_of_order_is_decided_in_this_method": true, "net_moment_μB_per_formula_unit": 0.0, "site_moments_μB": {"V": [0.56, -0.56], "Pt": [0.08, -0.08]}, "with_spin_orbit": {"sizes_of_spin_moments_μB": {"V": 0.58}}, "without_it_on_the_same_k_points": {"sizes_of_spin_moments_μB": {"V": 0.59}}, "list_of_orders": [{"order": "the ground state's order (spins opposed in all of the V–V pairs at 2.69 Å, all at 3.94 Å and none at 4.65 Å)", "energy_meV_per_magnetic_atom": -4.2}, {"order": "spins opposed in all of the V–V pairs at 2.69 Å, all at 3.94 Å and all at 4.65 Å (0.4 μB on V)", "energy_meV_per_magnetic_atom": -1.2}, {"order": "no moments", "energy_meV_per_magnetic_atom": 0}]}, "structure": {"cell": {"a": 2.88, "c": 19.468}, "sites": [["V", "6c", 0, 0, 0.2216], ["Pt", "3a", 0, 0, 0], ["N", "3b", 0, 0, 0.5]], "relaxed_in": "r²SCAN", "starting_structure": "a calculated one from the Alexandria database"}, "ground_state": {"method": "r²SCAN", "program": "dft", "energy_above_hull_meV_per_atom": 90}, "notes_on_the_results": {"notes": ["By their coarse meshes of k-points, the list's energies can be several meV off.", "Spins are opposed in all of the V–V pairs at 2.71 Å and in none at 2.88 Å. The spins form (001) layers 2.1 to 4.3 Å apart, two up and two down. The pairs that N bridges at over 140° are V–N–V at 3.95 Å (180°), all opposed. DFT often gives a metal weak moments that the real one lacks, so this one's may not be real.", "This is the lowest state found from ten collinear starts. The list's distances and energies, per V, are from rougher runs with fewer k-points, on the structure relaxed from parallel spins. With the two compared states relaxed and with the full k-points, this state lies 5.4 meV per V below the state without moments."]}}